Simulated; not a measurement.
{"formula": "C12H8CoN4O2", "space_group": "P2_1/c", "property": "band gap and magnetic moments under pressure", "method": {"name": "r²SCAN+rVV10, from cells of slightly less and more volume with the shape and atoms relaxed, at 0 K", "program": "dft", "known_error": "In our tests of r²SCAN on nine mostly stiff crystals without moments, the gap's dE/d ln V was on average 1.0 eV from the measured one and its dE/dP 7 meV per GPa, though a soft crystal's error per GPa can be many times that, and those tests say nothing of a magnet's slopes."}, "notes": ["The remaining notes are on the crystal's structure and ground state.", "Without a U, the gap in r²SCAN+rVV10 of a compound with moments on an open d shell can be several times too narrow.", "r²SCAN+rVV10 can choose the wrong magnetic order, or give one to a crystal that really has none."], "caution": "Some of these results are doubtful; see the notes after them.", "structure": {"cell": {"a": 4.901, "b": 10.47, "c": 10.762, "beta": 91.13}, "sites": [["Co", "2a", 0, 0, 0], ["C", "4e", 0.0942, 0.2407, 0.1554], ["C", "4e", 0.2255, 0.1748, 0.7353], ["C", "4e", 0.2568, 0.0684, 0.2652], ["C", "4e", 0.386, 0.2222, 0.8329], ["C", "4e", 0.4027, 0.1459, 0.347], ["C", "4e", 0.4551, 0.6347, 0.5855], ["O", "4e", 0.1998, 0.6561, 0.5714], ["N", "4e", 0.1078, 0.1135, 0.1691], ["N", "4e", 0.4132, 0.038, 0.9636], ["H", "4e", 0.0248, 0.7263, 0.9243], ["H", "4e", 0.2064, 0.0727, 0.7219], ["H", "4e", 0.261, 0.5346, 0.7755], ["H", "4e", 0.4725, 0.6045, 0.0791]], "relaxed_in": "r²SCAN+rVV10", "starting_structure": "a measured one from the Crystallography Open Database"}, "values": {"gap_slope_with_pressure_meV_per_GPa": -41.0, "gap_slope_with_log_volume_eV": 0.57, "least_direct_gap_slope_with_log_volume_eV": 0.57, "log_moment_slope_with_log_volume": 0.09, "hydrostatic_bulk_modulus_GPa": 14.0}, "ground_state": {"method": "r²SCAN+rVV10", "program": "dft", "energy_above_hull_meV_per_atom": 242, "band_gap_eV": 1.38, "magnetic_order": "antiferromagnetic"}, "notes_on_the_results": {"notes": ["With 2% less and more volume (steps of 0.02 in ln V), and the shape and atoms relaxed, in the same magnetic order, the pressure changes by +0.30 and −0.26 GPa, which is a bulk modulus of 14.0 GPa. Each 1% of volume changes a by 0.17%, b by 0.26% and c by 0.58%, and the angles too.", "The r²SCAN+rVV10 gap changes by −11 meV when squeezed and by +11 meV when stretched, so dE/d ln V is 0.57 eV and dE/dP is −41.0 meV per GPa.", "The gap stays direct, so the least direct gap has nearly the same slope.", "The integral of the spin density's size, which is 0.11 μB per atom, changes by −0.18% when squeezed and by +0.17% when stretched, so d ln m/d ln V is 0.09.", "A slope of under 1 eV in the volume is within the method's error, so even its sign is unsure.", "The remaining notes are on the crystal's structure and ground state.", "Its volume ends 5% smaller than in the measured structure from which it began."]}, "run_times": {"this_property": ["r²SCAN+rVV10 relaxation in a fixed cell, 9 runs (108 atoms, 36 k-points, spin-polarised): from 95 s (4 steps) to 3.7 min (10 steps) on 16 vCPUs, summing to 24 min.", "r²SCAN+rVV10 single point with band energies, 3 runs (108 atoms, 36 k-points, spin-polarised): from 1.8 min to 3.0 min (both of those: bands at 66 k-points) on 16 vCPUs, summing to 7.5 min.", "Together these used 8.5 vCPU-hours."]}}